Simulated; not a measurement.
{"formula": "CsCdAuS2", "space_group": "Cmme", "property": "relaxed structure and ground state", "method": {"name": "r²SCAN0", "program": "dft", "in_general": "The crystal is relaxed with density functional theory in a plane-wave PAW code, using r²SCAN0, a hybrid of r²SCAN with a quarter of exact exchange, with spin. DFT starts from a learned potential's guess (PET-MAD or PET-OMat) where that lies near the starting structure, and from the starting structure too where the guess goes far. A few collinear magnetic orders are tried wherever a moment survives, and the relaxation keeps the starting symmetry unless such an order lowers it. All this is at 0 K, for perfectly ordered crystals, without zero-point energy, spin–orbit coupling, a Hubbard U or long-range dispersion forces. Here r²SCAN relaxes each crystal first and searches its magnetic orders. r²SCAN0 then relaxes it again on a coarser k-mesh, and its energy is corrected to the usual mesh by the change that r²SCAN shows between the two. In HSE06, where we tested it, that leaves an error of about 2 meV per atom in an insulator, and up to 20 in a metal. Where both functionals give a crystal no moments and a gap of over 0.15 eV, and r²SCAN shows that the coarser mesh displaces its structure, that is corrected in the same way."}, "values": {"volume_Å3_per_atom": 28.72, "density_g_per_cm3": 5.86, "formation_energy_eV_per_atom": -0.943, "band_gap_eV": 4.09, "least_direct_gap_eV": 4.42, "magnetic_order": "none"}, "structure": {"cell": {"a": 6.67, "b": 14.114, "c": 6.101}, "sites": [["Cs", "4g", 0, 0.25, 0.2694], ["Cd", "4a", 0.25, 0, 0], ["Au", "4d", 0, 0, 0.5], ["S", "8m", 0, 0.106, 0.7892]], "relaxed_in": "r²SCAN0", "starting_structure": "a measured one from the Crystallography Open Database", "before_relaxation": {"space_group": "Cmme", "cell": {"a": 6.583, "b": 14.055, "c": 6.037}, "sites": [["Cs", "4g", 0, 0.25, 0.2719], ["Cd", "4a", 0.25, 0, 0], ["Au", "4d", 0, 0, 0.5], ["S", "8m", 0, 0.1087, 0.7881]]}}, "measured": ["Measured at an unlisted temperature: a = 6.583 Å, b = 14.055 Å and c = 6.037 Å (Chemistry - A European Journal, 1998; COD 1510375). The relaxed volume is 2.8% larger. In the measured cell, the relaxed fractional coordinates put every atom within 0.04 Å of its measured place."], "notes_on_the_results": {"notes": ["Relaxed CsCdAuS₂: space group Cmme, 10 atoms in the primitive cell, 28.72 Å³ per atom, 5.86 g/cm³", "Neighbours: Cs has 8 S (2 at 3.57, 2 at 3.77 and 4 at 3.92 Å) and 2 Au at 3.80 Å [CsS₈ cube]. Cd has 4 S at 2.58 Å [CdS₄ tetrahedron, angles 100 to 120°]. Au has 2 S at 2.31 Å (180° apart). S has 1 Au at 2.31 Å, 2 Cd at 2.58 Å and 4 Cs (1 at 3.57, 1 at 3.77 and 2 at 3.92 Å). The shortest Cd–Cd distance is 3.33 Å, Au–Au 3.33 Å and Cd–Au 3.48 Å.", "Formation energy: −0.943 eV per atom, from bcc Cs (space group Im-3m), hcp Cd (space group P6_3/mmc), fcc Au (space group Fm-3m) and orthorhombic S₈ (space group Fddd).", "Magnetism: no moments.", "r²SCAN had relaxed the crystal to 28.79 Å³ per atom.", "Band gap (r²SCAN0): 4.09 eV, indirect, from the zone-boundary point k = (0, 1, 0.5) to the zone-boundary point k = (0, 1, 0). The least direct gap is 4.42 eV, at the zone-boundary point k = (0, 1, 0). On this structure r²SCAN's gap is 2.60 eV, from the zone-boundary point k = (0, 1, 0.5) to a point near k = (0, 0, 0.12), and its least direct gap is 2.92 eV. Here k is in the reciprocal axes of the conventional cell."]}, "run_times": {"this_calculation": ["r²SCAN single point, 4 runs (10 atoms): from 5 s (3×3×3 k-mesh) to 37 s (36 k-points, spin-polarised) on 4 vCPUs, summing to 72 s.", "r²SCAN relaxation (10 atoms, 36 k-points, 5 steps): 17 s on 4 vCPUs (AMD EPYC).", "r²SCAN0 relaxation (10 atoms, 3×3×3 k-mesh, 4 steps): 43 s on 16 vCPUs (AMD EPYC).", "r²SCAN single point with band energies, 3 runs (10 atoms, 36 k-points): from 10 s (bands at 14 k-points) to 53 s (bands at 63 k-points) on 4 vCPUs (Intel Xeon), summing to 78 s.", "r²SCAN0 single point with band energies (10 atoms, 36 k-points, bands at 3 k-points): 22 s on 16 vCPUs (AMD EPYC).", "Together these used 28 vCPU-minutes."]}}